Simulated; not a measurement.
{"formula": "Ac2TiP2N6", "space_group": "R-3m", "property": "effective masses", "method": {"name": "r²SCAN without spin–orbit coupling or phonons, as the bare bands' conductivity masses, averaged over each edge's carriers at 300 K", "program": "The DFT code and BoltzTraP2 26.3.1", "known_error": "In our tests against HSE06 with spin–orbit coupling, r²SCAN's mean masses were 8% off for the electrons of 12 semiconductors and 13% off for the holes of nine, which were mostly too light."}, "notes": ["A carrier's mass is the harmonic mean over directions.", "The distance to the next band is the least at one k-point, among the states within 0.1 eV of the edge.", "Coordinates of k are in the reciprocal axes of the conventional cell.", "The remaining notes are on the crystal's structure and ground state.", "The gap in r²SCAN is typically 20 to 30% too narrow, by our tests."], "structure": {"cell": {"a": 5.593, "c": 16.028}, "sites": [["Ac", "6c", 0, 0, 0.2346], ["Ti", "3a", 0, 0, 0], ["P", "6c", 0, 0, 0.4342], ["N", "18h", 0.1624, 0.8376, 0.5904]], "relaxed_in": "r²SCAN", "starting_structure": "a calculated one from the Alexandria database"}, "values": {"electron_mass_mₑ": 1.3, "electron_masses_by_direction_mₑ": {"in the ab plane": 0.98, "along c": 4.1}, "electron_density_of_states_mass_mₑ": 1.4, "effective_density_of_conduction_states_at_300_K_per_cm3": 4.3e+19, "conduction_bottom_at": "Γ", "distance_to_the_next_conduction_band_eV": 0.07, "hole_mass_mₑ": 0.68, "hole_masses_by_direction_mₑ": {"in the ab plane": 1.1, "along c": 0.39}, "hole_density_of_states_mass_mₑ": 0.75, "effective_density_of_valence_states_at_300_K_per_cm3": 1.6e+19, "valence_top_at": "zone-boundary point k = (0, 0, 1.5)", "distance_to_the_next_valence_band_eV": 0.66}, "ground_state": {"method": "r²SCAN", "program": "dft", "energy_above_hull_meV_per_atom": 25, "magnetic_order": "none"}, "run_times": {"this_property": ["r²SCAN single point with band energies (11 atoms, 4×4×4 k-mesh, bands at 49 k-points): 11 s on 4 vCPUs (Intel Xeon).", "r²SCAN single point with band energies, 4 runs (11 atoms, 4×4×4 k-mesh): from 7 s (bands at 320 k-points) to 17 s (bands at 256 k-points) on 16 vCPUs, summing to 48 s.", "BoltzTraP2, band interpolation and Boltzmann transport (11 atoms, 4 bands, 546 irreducible k-points): 6 s on 4 vCPUs (Intel Xeon).", "Together these used 14 vCPU-minutes."]}}